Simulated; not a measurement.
{"formula": "Y4ZnSb", "space_group": "F-43m", "property": "magnetic ground state among collinear orders", "method": {"name": "r²SCAN", "program": "dft", "known_error": "On metals with no moment on V to Ni or in an f shell in our tests, it told rightly whether a magnet has a net moment or is an antiferromagnet in 4 of 7, gave moments to 7 of 18 that have no magnetic order, and made weak magnets' moments several times too large. Its competing phases and elements may have used any of our builds. Put on one zero, their energies agreed within 0.13 meV per atom in nine of ten, but about one magnetic run in fifty ended in another state."}, "notes": ["The moments are spins alone, and a site's is that within a sphere whose radius is about 0.4 of its atom's shortest bond.", "A label such as Y1 counts that element's sites, in the structure's order.", "The values with spin–orbit coupling rest on a further run, with no atom moved and the spins started along c. All the others leave it out.", "The polarisation is averaged over about 0.1 eV."], "caution": "Some of these results are doubtful; see the notes after them.", "values": {"magnetic_order": "ferromagnetic", "kind_of_order_is_decided_in_this_method": true, "net_moment_μB_per_formula_unit": 1.24, "magnetisation_T": 0.086, "site_moments_μB": {"Y1": 0.18, "Y2": 0.09, "Y3": 0.16, "Sb": -0.04}, "spin_polarisation_at_fermi_level_percent": 12, "with_spin_orbit": {"sizes_of_spin_moments_μB": {"Y": 0.13}, "net_spin_moment_μB_per_formula_unit": 1.18}, "without_it_on_the_same_k_points": {"sizes_of_spin_moments_μB": {"Y": 0.13}, "net_spin_moment_μB_per_formula_unit": 1.17}, "list_of_orders": [{"order": "parallel spins", "energy_meV_per_magnetic_atom": 0}, {"order": "spins opposed in 2/3 of the Y3–Y3 pairs at 6.16 Å (0.2 μB on only 2/5 of the Y)", "energy_meV_per_magnetic_atom": 5.1}, {"order": "no moments", "energy_meV_per_magnetic_atom": 10.3}]}, "structure": {"cell": {"a": 13.906}, "sites": [["Y", "16e", 0.1181, 0.1181, 0.1181], ["Y", "24f", 0.3111, 0, 0], ["Y", "24g", 0.5631, 0.25, 0.25], ["Zn", "16e", 0.9021, 0.9021, 0.9021], ["Sb", "16e", 0.3476, 0.3476, 0.3476]], "relaxed_in": "r²SCAN", "starting_structure": "a calculated one from the Alexandria database"}, "ground_state": {"method": "r²SCAN", "program": "dft", "energy_above_hull_meV_per_atom": 80}, "notes_on_the_results": {"notes": ["By their coarse meshes of k-points, the list's energies can be several meV off.", "DFT often gives a metal weak moments that the real one lacks, so this one's may not be real.", "This is the lowest state found from seven collinear starts. The list's distances and energies, per magnetic atom, are from rougher runs with fewer k-points, on the structure relaxed from parallel spins. With the full k-points, and relaxed only where that promised a gain, the best other state lies 5.4 meV per magnetic atom higher. The atoms that count as magnetic here are 5/8 of the Y.", "It isn't a half-metal: the minority spin has a gap of 0.13 eV, but the Fermi level lies 0.07 eV above it."]}}